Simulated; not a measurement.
{"formula": "Ca4GeN4", "space_group": "P-1", "property": "Bader charges", "method": {"name": "r²SCAN, with Bader's analysis of the density", "program": "our DFT code", "known_error": "In our tests on over 100 crystals, our DFT code's and VASP's mean charges of an element differed by 0.01 e in the median, and by about 0.3 e at most, in perchlorates, where our DFT code's match a calculation with all the electrons."}, "notes": ["A Bader charge is not an oxidation state: in a salt it's usually smaller, and in an alloy it also counts how the atoms share the space.", "Our own script averages the atoms' charges, and gives any maximum of the density on a bond between two like atoms of a non-metal or metalloid to those atoms.", "The remaining notes are on the crystal's structure and ground state.", "The gap in r²SCAN is typically 20 to 30% too narrow, by our tests."], "caution": "The crystal's structure or ground state is in some doubt; see the notes after the results.", "values": {"mean_charges_e": {"Ca": 1.43, "Ge": 1.81, "N": -1.89}, "mean_basin_volumes_Å3": {"Ca": 13.1, "Ge": 10.2, "N": 18.5}}, "structure": {"cell": {"a": 5.884, "b": 6.026, "c": 8.759, "alpha": 71.83, "beta": 80.01, "gamma": 68.28}, "sites": [["Ca", "2i", 0.2183, 0.4362, 0.3299], ["Ca", "2i", 0.2328, 0.9558, 0.1095], ["Ca", "2i", 0.2676, 0.7813, 0.5197], ["Ca", "2i", 0.2719, 0.5088, 0.9317], ["Ge", "2i", 0.279, 0.1535, 0.7478], ["N", "2i", 0.0233, 0.2923, 0.8944], ["N", "2i", 0.1008, 0.1718, 0.5815], ["N", "2i", 0.4721, 0.3666, 0.6937], ["N", "2i", 0.4867, 0.8296, 0.855]], "relaxed_in": "r²SCAN", "starting_structure": "a calculated one from the Open Quantum Materials Database"}, "ground_state": {"method": "r²SCAN", "program": "our DFT code", "energy_above_hull_meV_per_atom": 16, "magnetic_order": "none"}, "notes_on_the_results": {"notes": ["The remaining notes are on the crystal's structure and ground state.", "The crystal lies 16 meV per atom above another structure of this formula, one from the Materials Project in space group P2_1/c."]}, "run_times": {"this_property": ["Our DFT code, r²SCAN single point with Bader charges (18 atoms, 168 k-points): 17 s on 16 vCPUs (AMD EPYC)."]}}